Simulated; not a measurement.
{"formula": "Ba4Ag3Sn", "space_group": "Pmm2", "property": "orbital make-up of the electronic states", "method": {"name": "r²SCAN, with Löwdin's projections of the states", "program": "our DFT code", "known_error": "In our tests on 61 crystals, our DFT code and VASP agreed within 0.05 eV on a centre and 1 point on a share nine times in ten, but another choice of orbitals often changes a share by 10 to 60% of itself, and typically moves a centre by 0.1 eV, or by 0.3 for an early metal's d and 0.7 for a metal's p."}, "notes": ["Our DFT code projects the states on free atoms' orbitals, made orthogonal by Löwdin's method, and our own script averages over energy, so counts and shares are approximate.", "A shell's centre is the mean energy of the middle 80% of its filled states, over all its element's atoms, and its marks are the means around their 10% and 90% points. Its count includes its share of the bonds, so a formally empty shell has one too.", "Energies are from the Fermi level, and states are counted down to −12 eV, or −17 for Ba 5p, Sn 5s and Sn 5p. A shell may have gaps between its marks, so its centre is a mean and needn't be a level. Weight in a distant band can pull a mark far out, and the centre too.", "Densities of states are of both spins, and are converged to about 5%, except beside narrow peaks and in dips. Those at the Fermi level are averaged over about 0.1 eV, so beside a steep edge they take in its tail.", "The rest of the states lies in shells that aren't named, such as most elements' outer s, or in no orbital, as between the atoms. Most metals' empty p shells aren't projected on, so their neighbours' counts and shares take in part of that weight.", "The empty d shell of Ba is projected on for the shares, and not for the counts.", "The d shell of Ba is wide enough to take in part of the neighbours' states, so its weight at the Fermi level can be too high.", "These states are calculated without spin–orbit coupling, which would split Ba 5p and Sn 5p."], "structure": {"cell": {"a": 4.938, "b": 4.976, "c": 12.199}, "sites": [["Ba", "1a", 0, 0, 0], ["Ba", "1b", 0, 0.5, 0.2786], ["Ba", "1c", 0.5, 0, 0.4995], ["Ba", "1d", 0.5, 0.5, 0.7783], ["Ag", "1a", 0, 0, 0.6978], ["Ag", "1b", 0, 0.5, 0.5764], ["Ag", "1c", 0.5, 0, 0.2005], ["Sn", "1d", 0.5, 0.5, 0.0727]], "relaxed_in": "r²SCAN", "starting_structure": "a calculated one from the Alexandria database"}, "values": {"filled_shells": {"Ba 5p": {"electrons_per_atom": 6.0, "centre_eV": -14.38, "lower_mark_eV": -14.7, "upper_mark_eV": -14.0}, "Ag 4d": {"electrons_per_atom": 9.9, "centre_eV": -4.88, "lower_mark_eV": -5.4, "upper_mark_eV": -4.5}, "Sn 5s": {"electrons_per_atom": 1.7, "centre_eV": -6.8, "lower_mark_eV": -7.3, "upper_mark_eV": -3.5}, "Sn 5p": {"electrons_per_atom": 4.0, "centre_eV": -1.25, "lower_mark_eV": -3.8, "upper_mark_eV": -0.3}}, "states_at_the_fermi_level_per_eV_per_atom": 0.65, "mean_states_per_eV_per_atom_in_ranges_from_the_fermi_level": {"−1.5 to 0 eV": 0.57, "−0.3 to 0 eV": 0.58, "0 to 0.3 eV": 0.66, "0 to 1.5 eV": 1.05}, "shares_at_the_fermi_level_percent": {"Ba 5d": 58, "Sn 5p": 15, "Ag 4d": 2, "the rest": 26}, "states_at_the_fermi_level_per_eV_per_atom_of_its_element": {"Ba 5d": 0.76, "Ag 4d": 0.03, "Sn 5s": 0.018, "Sn 5p": 0.76}}, "ground_state": {"method": "r²SCAN", "program": "our DFT code", "energy_above_hull_meV_per_atom": 76, "magnetic_order": "none"}, "notes_on_the_results": {"notes": ["Within 1.5 eV of the Fermi level the density of states, per eV and atom and averaged over about 0.1 eV, is highest (1.50) at +1.00 eV. Within 1.5 eV of the Fermi level it is lowest (0.28) at the lower end of that range."]}, "run_times": {"this_property": ["Our DFT code, r²SCAN single point with density of states, 2 runs (8 atoms, 147 k-points, 1,014-point k-mesh for the density of states): 41 to 46 s each on 16 vCPUs (AMD EPYC).", "Of these, the runs added for the analysis of the shells (methods run: r²SCAN) used 12 vCPU-minutes.", "Of these, the runs added for the analysis of the Fermi level (methods run: r²SCAN) used 11 vCPU-minutes.", "A calculation may also rest on runs that weren't added for it."]}}